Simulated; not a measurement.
{"formula": "TiNi6Zn5", "space_group": "P2/m", "property": "optical response and colour of a metal", "method": {"name": "r²SCAN", "program": "dft", "known_error": "In our tests on 21 metals, its reflectance near 633 nm missed the measured one by 4 percentage points in the median, but by 19 to 28 in copper, TiN and AuAl₂, and in an earlier test by 38 in VN."}, "notes": ["The spectrum is that of independent particles, without local fields or spin–orbit coupling. The free electrons' damping isn't calculated, but taken as 0.1 eV. The transitions between bands are smeared by 0.1 eV, and their lifetimes, which would smooth peaks and dips, are left out.", "A reflectance is a flat surface's at normal incidence, and the colour is that of its mirror reflection in daylight. They and ε are means over polarisations. The film is free-standing and has that mean ε, and the sunlight is AM1.5G. The sphere is far smaller than the wavelength, and a value for a range is a mean over photon energy.", "The lowest plasmon is taken as the first energy at which ε₁ rises through zero with an ε₂ under 2, or under 5 if that zero is sharp. The strongest peak of energy loss can lie far higher. Over 8 eV ε₁ often grazes zero, so the plasmon can be many eV wide, and another zero could have counted. Its energy hasn't been tested against measurement."], "structure": {"cell": {"a": 4.237, "b": 5.377, "c": 6.281, "beta": 97.91}, "sites": [["Ti", "1a", 0, 0, 0], ["Ni", "2j", 0.5, 0.2521, 0], ["Ni", "4o", 0.1531, 0.2522, 0.3334], ["Zn", "1b", 0, 0.5, 0], ["Zn", "2m", 0.3492, 0, 0.6655], ["Zn", "2n", 0.3448, 0.5, 0.6693]], "relaxed_in": "r²SCAN", "starting_structure": "a calculated one from the Alexandria database"}, "values": {"unscreened_plasma_energy_of_free_electrons_eV": 3.67, "least_unscreened_plasma_energy_over_polarisations_eV": 2.75, "polarisation_of_plasmon_and_onset": "in the direction in which the crystal conducts best", "lowest_plasmon_eV": 13.87, "interband_onset_eV": null, "reflectance_percent": {"450 nm": 54, "550 nm": 60, "633 nm": 61, "650 nm": 60}, "permittivity_at_633_nm": {"ε1": -3.6, "ε2": 27}, "interband_ε2": {"0.5 eV": 68, "0.75 eV": 47, "1 eV": 39, "1.25 eV": 33, "1.5 eV": 29, "2 eV": 26, "3 eV": 13, "5 eV": 7.4}, "plasmonic_quality_−ε1/ε2_at_633_nm": 0.13, "colour_CIELAB": {"L*": 81, "a*": 0, "b*": 5, "C*": 5}, "sunlight_absorbed_by_an_opaque_piece_percent": 39, "daylight_through_a_10_nm_film_percent": 21, "width_of_hyperbolic_range_eV": 0.0, "absorption_of_a_small_sphere_in_water_um2_per_um3": {"400 to 700 nm": 15, "700 to 1350 nm": 4.5}, "mean_interband_ε2_from_800_to_2500_nm": 41}, "ground_state": {"method": "r²SCAN", "program": "dft", "energy_above_hull_meV_per_atom": 10, "magnetic_order": "none"}, "notes_on_the_results": {"notes": ["The free electrons' plasma energy is 3.67 eV (4.8 at 26° from a, 3.1 at 18° from c and 2.8 along b). The plasmon is given for light polarised in the direction in which the crystal conducts best. With the transitions between bands, the lowest plasmon lies at 13.87 eV, where that polarisation's ε₁ rises through zero and ε₂, with the free electrons' part, is 1.3.", "For light polarised in the direction in which the crystal conducts best, the ε₂ of the transitions between bands is already over 1 at 0.3 eV, the lowest energy that is looked at, so no onset is given. A clear window, in which it stays under 1 just above the plasmon, is looked for only where the plasmon lies under 5 eV.", "At 633 nm, depending on the polarisation, the reflectance runs from 57 to 65%, a contrast of 8 points.", "The absorption of a small sphere of it in water has no strong, clear peak between 0.5 and 5 eV, but rises to 72 μm² per μm³ by 5 eV. The sphere's plasmon needs ε₁ near −3.5 and a small ε₂.", "From 0.57 eV to 1.94 eV, ε₁ is negative for one polarisation and positive for another, and that is the widest of several such stretches. But to count as hyperbolic it has to be larger in size than ε₂ in both, and no such range is 0.05 eV wide. Within that stretch it comes nearest at 1.24 eV, where ε is −17 + 35i at 38° from a and 7.3 + 34i along b."]}, "run_times": {"this_property": ["r²SCAN single point with independent-particle optics (12 atoms, 420 k-points, 210-point k-mesh for the optics, 174 bands, k·p interpolation between the k-points): 60 s on 16 vCPUs (AMD EPYC)."]}}